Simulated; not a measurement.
{"formula": "SrSn2F6", "space_group": "C2/c", "property": "refractive index and optical absorption", "method": {"name": "r²SCAN by independent particles, moved to HSE06's gap, without excitons, local fields, phonons or spin–orbit coupling", "program": "dft", "known_error": "In our tests on 54 crystals with direct gaps over 1.2 eV, it missed the refractive index measured below the gap by 3% on average, while Abbe numbers were about a quarter too high, and absorption near the edge was often only half the measured."}, "notes": ["The onsets rest on HSE06's gap, which is too narrow in such halides, and leave out excitons, which lower a real edge and so take back part of that error. In our tests on five, that gap lay from 1.5 eV under the measured edge of absorption to 0.3 above it.", "Coordinates of k are in the reciprocal axes of the conventional cell.", "The remaining notes are on the crystal's structure and ground state.", "The gap of a halide in r²SCAN is typically 25 to 35% too narrow, by our tests."], "caution": "The crystal's structure or ground state is in some doubt; see the notes after the results.", "structure": {"cell": {"a": 9.758, "b": 11.826, "c": 5.531, "beta": 106.26}, "sites": [["Sr", "4e", 0, 0.131, 0.25], ["Sn", "8f", 0.1793, 0.3903, 0.074], ["F", "8f", 0.1343, 0.1992, 0.9556], ["F", "8f", 0.142, 0.3145, 0.3831], ["F", "8f", 0.1463, 0.0321, 0.6404]], "relaxed_in": "r²SCAN", "starting_structure": "a calculated one from the Alexandria database"}, "values": {"refractive_index_at_long_wavelengths": 1.74, "electronic_permittivity": 3.03, "refractive_index_at_589_nm": 1.79, "refractive_index_at_589_nm_by_polarisation": {"at 32° from a": 1.75, "along b": 1.78, "at 16° from c": 1.82}, "birefringence_at_long_wavelengths": 0.052, "birefringence_at_589_nm": 0.062, "abbe_number": 23, "onset_of_direct_absorption_at_1_per_μm_eV": 4.7, "onset_above_band_gap_eV": 0.07, "onset_of_direct_absorption_at_10_per_μm_eV": 4.98, "direct_absorption_at_589_nm_per_μm": 0, "efficiency_of_an_ideal_solar_cell_0.5_μm_thick_by_direct_absorption_percent": 0.0}, "ground_state": {"method": "r²SCAN", "program": "dft", "energy_above_hull_meV_per_atom": 38, "magnetic_order": "none"}, "notes_on_the_results": {"notes": ["Every transition is moved up by 0.59 eV, which makes the least direct gap 4.68 eV, as in HSE06. The band gap in HSE06 is 4.63 eV, and without phonons nothing is absorbed between the two.", "The transition across r²SCAN's least direct gap, at a point near k = (0.3, 0, 0.32), is weak: its Kane energy 2|p|²/m is 0.53 eV, as a mean over polarisations. The first transition at that point whose mean Kane energy is 1 eV or more lies 0.72 eV higher.", "Some polarisation reaches 1 per μm at 4.68 eV, and at 4.84 eV all of them do, a spread of 0.15 eV. The first polarisation lies at 20° from a and the last at 43° from c, 83° apart.", "Up to 12 eV, the mean ε₂, smoothed by 0.1 eV, has peaks of 5.4 at 5.4 eV, 2.0 at 8.5 eV and 1.8 at 10.4 eV.", "The remaining notes are on the crystal's structure and ground state.", "The crystal lies 38 meV per atom above another structure of this formula, one built by analogy in space group P-1."]}, "run_times": {"this_property": ["HSE06 single point with band energies (18 atoms, 24 k-points, bands at 6 k-points): 21 s on 16 vCPUs (AMD EPYC).", "r²SCAN single point with independent-particle optics (18 atoms, 75 k-points, 152 bands, k·p interpolation between the k-points): 73 s on 4 vCPUs (AMD EPYC).", "r²SCAN single point with independent-particle optics (18 atoms, 75 k-points, 1 k-point for the optics, 45 empty bands): 29 s on 4 vCPUs (AMD EPYC).", "Together these used 12 vCPU-minutes."]}}